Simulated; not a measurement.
{"formula": "C18H54B2P2Si4", "space_group": "P-1", "property": "effective masses", "method": {"name": "r²SCAN+rVV10 without spin–orbit coupling or phonons, as the bare bands' conductivity masses, averaged over each edge's carriers at 300 K", "program": "The DFT code and BoltzTraP2 26.3.1"}, "notes": ["A carrier's mass is the harmonic mean over directions.", "The distance to the next band is the least at one k-point, among the states within 0.1 eV of the edge.", "A density-of-states mass gives the effective density of states at 300 K, and can lie under the conductivity mass where a band isn't parabolic.", "Values are capped at 50 mₑ. A heavier mass is only rough, and the interpolation's noise can make it far too light.", "Coordinates of k are in the reciprocal axes of the conventional cell.", "The remaining notes are on the crystal's structure and ground state.", "In a crystal of molecules, the gap in r²SCAN+rVV10 was typically 35 to 45% narrower than by G₀W₀ in our tests."], "caution": "Some of these results are doubtful; see the notes after them.", "values": {"electron_mass_mₑ": 0.77, "electron_masses_by_direction_mₑ": {"at 21° from [1−1−1]": 0.67, "at 17° from a": 0.77, "at 7° from [01−1]": 0.89}, "electron_density_of_states_mass_mₑ": 0.75, "effective_density_of_conduction_states_at_300_K_per_cm3": 1.6e+19, "conduction_bottom_at": "Γ", "distance_to_the_next_conduction_band_eV": 0.35, "hole_mass_mₑ": 33, "hole_masses_by_direction_mₑ": {"at 16° from c": 15, "at 20° from the normal to the bc plane": "over 50", "at 14° from b": "over 50"}, "hole_density_of_states_mass_mₑ": 13, "effective_density_of_valence_states_at_300_K_per_cm3": 1.2e+21, "valence_top_at": "zone-boundary point k = (0, 0, 0.5)", "distance_to_the_next_valence_band_eV": 0.14}, "structure": {"cell": {"a": 6.477, "b": 8.566, "c": 12.975, "alpha": 82.28, "beta": 84.52, "gamma": 78.19}, "sites": [["Si", "2i", 0.1241, 0.4683, 0.1639], ["Si", "2i", 0.2855, 0.0853, 0.2003], ["B", "2i", 0.3857, 0.752, 0.6426], ["C", "2i", 0.0214, 0.4257, 0.0411], ["C", "2i", 0.0775, 0.0231, 0.1335], ["C", "2i", 0.083, 0.3727, 0.7785], ["C", "2i", 0.171, 0.2784, 0.2609], ["C", "2i", 0.1989, 0.1733, 0.4818], ["C", "2i", 0.2327, 0.4934, 0.4118], ["C", "2i", 0.3738, 0.5469, 0.1275], ["C", "2i", 0.3691, 0.9106, 0.301], ["C", "2i", 0.483, 0.8842, 0.8926], ["P", "2i", 0.3117, 0.2928, 0.3729], ["H", "2i", 0.0158, 0.2968, 0.7351], ["H", "2i", 0.0572, 0.9921, 0.8113], ["H", "2i", 0.0103, 0.2662, 0.2925], ["H", "2i", 0.0184, 0.1052, 0.0665], ["H", "2i", 0.0265, 0.2007, 0.4823], ["H", "2i", 0.0616, 0.5321, 0.4175], ["H", "2i", 0.1235, 0.6219, 0.9371], ["H", "2i", 0.1347, 0.3293, 0.0076], ["H", "2i", 0.143, 0.9064, 0.1062], ["H", "2i", 0.1682, 0.2932, 0.8404], ["H", "2i", 0.199, 0.4268, 0.7266], ["H", "2i", 0.2473, 0.2027, 0.554], ["H", "2i", 0.2547, 0.0452, 0.478], ["H", "2i", 0.2334, 0.8799, 0.3506], ["H", "2i", 0.2935, 0.4917, 0.4877], ["H", "2i", 0.3025, 0.5793, 0.357], ["H", "2i", 0.3426, 0.6552, 0.0718], ["H", "2i", 0.3164, 0.8873, 0.6629], ["H", "2i", 0.3344, 0.7297, 0.5587], ["H", "2i", 0.3409, 0.652, 0.7121], ["H", "2i", 0.3761, 0.8273, 0.857], ["H", "2i", 0.4394, 0.5778, 0.1947], ["H", "2i", 0.3934, 0.9988, 0.9148], ["H", "2i", 0.44, 0.8071, 0.2597], ["H", "2i", 0.4673, 0.1912, 0.0358], ["H", "2i", 0.496, 0.4593, 0.0914], ["H", "2i", 0.4861, 0.9291, 0.3507]], "relaxed_in": "r²SCAN+rVV10", "starting_structure": "a measured one from the Crystallography Open Database"}, "ground_state": {"method": "r²SCAN+rVV10", "program": "dft", "energy_above_hull_meV_per_atom": 65, "magnetic_order": "none"}, "notes_on_the_results": {"notes": ["Holes, whose edge lies at the zone-boundary point k = (0, 0, 0.5): 14.8 mₑ at 16° from c, 59 at 20° from the normal to the bc plane and 140 at 14° from b, with a harmonic mean of 32.8. Their density-of-states mass, with all bands and valleys, is 13.2 mₑ. At the edge's own wavevector, the next band lies 0.21 eV lower. Among the states within 0.1 eV of the edge, that vertical distance falls to about 0.14 eV.", "The remaining notes are on the crystal's structure and ground state.", "Its volume ends 7% smaller than in the measured structure from which it began. The calculation leaves out thermal and zero-point expansion."], "on_the_method": {"known_error": "We have no test on crystals of molecules or on bands as narrow as its holes', whose masses depend strongly on the functional, and whose real carriers often hop as small polarons."}}, "run_times": {"this_property": ["r²SCAN+rVV10 single point with band energies, 6 runs (80 atoms, 18 k-points): from 8 s (bands at 1 k-point) to 66 s (bands at 320 k-points) on 16 vCPUs, summing to 3.2 min.", "BoltzTraP2, band interpolation and Boltzmann transport (80 atoms, 5 bands, 425 irreducible k-points): 3 s on 4 vCPUs (AMD EPYC).", "Together these used 52 vCPU-minutes."]}}